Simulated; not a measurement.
{"formula": "Ag3PuBr2F6", "space_group": "C2/m", "property": "magnetic ground state among collinear orders", "method": {"name": "r²SCAN", "program": "dft", "known_error": "On compounds of Ce, Yb and the actinides in our tests, it told rightly whether a magnet has a net moment or is an antiferromagnet in 29 of 41, and gave moments to 30 of 43 that have no magnetic order."}, "notes": ["The moments are spins alone, and a site's is that within a sphere whose radius is about 0.4 of its atom's shortest bond.", "The values with spin–orbit coupling rest on a further run, with no atom moved and the spins started along c. All the others leave it out. A small change in an actinide's spin doesn't show that the coupling matters little.", "A partly filled 5f shell has several states in r²SCAN, and a calculation can end in one that is up to 0.1 eV per atom above the lowest, with another gap and another ranking of the magnetic orders.", "The moments on plutonium are the spins alone, without the orbital moment, which opposes the spin and is usually as large or larger. The real moments on plutonium, and their order, may be quite different, or they may vanish.", "The fillings of the 5f orbitals in these states weren't compared, so some of the difference between them may not be a coupling of the spins.", "Without a U, r²SCAN can turn an insulating oxide or halide with moments into a metal.", "r²SCAN can give a metal moments that are too large, or that the real one lacks, and can choose the wrong order."], "caution": "Some of these results are doubtful; see the notes after them.", "structure": {"cell": {"a": 13.959, "b": 7.097, "c": 4.788, "beta": 90.09}, "sites": [["Ag", "2a", 0, 0, 0], ["Ag", "4f", 0.25, 0.25, 0.5], ["Pu", "2d", 0, 0.5, 0.5], ["Br", "4i", 0.1847, 0, 0.1613], ["F", "4i", 0.3729, 0, 0.725], ["F", "8j", 0.0594, 0.2859, 0.7444]], "relaxed_in": "r²SCAN", "starting_structure": "a calculated one from the Alexandria database"}, "values": {"magnetic_order": "antiferromagnetic", "kind_of_order_is_decided_in_this_method": true, "net_moment_μB_per_formula_unit": 0.0, "site_moments_μB": {"Pu": [2.89, -2.89]}, "with_spin_orbit": {"sizes_of_spin_moments_μB": {"Pu": 2.67}}, "without_it_on_the_same_k_points": {"sizes_of_spin_moments_μB": {"Pu": 2.89}}, "list_of_orders": [{"order": "spins opposed in all of the Pu–Pu pairs at 4.87 Å, none at 7.01 Å and all at 7.76 Å", "energy_meV_per_magnetic_atom": -114}, {"order": "the ground state's order (spins opposed in none of the Pu–Pu pairs at 4.87 Å, all at 7.01 Å and half at 7.76 Å)", "energy_meV_per_magnetic_atom": -113}, {"order": "parallel spins", "energy_meV_per_magnetic_atom": 0}, {"order": "spins opposed in all of the Pu–Pu pairs at 4.87 Å, none at 7.01 Å and none at 7.76 Å", "energy_meV_per_magnetic_atom": 0.7}]}, "ground_state": {"method": "r²SCAN", "program": "dft", "energy_above_hull_meV_per_atom": 67}, "notes_on_the_results": {"notes": ["By their coarse meshes of k-points, the list's energies can be several meV off.", "Spins are parallel out to 4.79 Å, and opposed in all of the Pu–Pu pairs at 7.10 Å and in half at 7.83 Å. The spins form alternating (110) layers, 6.3 Å apart.", "This is the lowest state found from 16 collinear starts. The list's distances and energies, per Pu, are from rougher runs with fewer k-points, on the structure relaxed from parallel spins. With the two compared states relaxed and with the full k-points, this state lies 136 meV per Pu below parallel spins. The order that is lowest in the list has no final run to set against this one, so the pattern of the opposed spins is in doubt. The list leaves out further states, from +1.0 up.", "The ground state's Fermi level lies about 0.1 eV below a gap of about 0.7 eV, with 2 holes between them for every 24 atoms. r²SCAN puts the filled 5f levels of plutonium too high and the empty ones too low, which can close a gap."]}}